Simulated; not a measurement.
{"formula": "SrRh3Cu2", "space_group": "P6/mmm", "property": "orbital make-up of the electronic states", "method": {"name": "r²SCAN, with Löwdin's projections of the states", "program": "our DFT code", "known_error": "In our tests on 61 crystals, our DFT code and VASP agreed within 0.05 eV on a centre and 1 point on a share nine times in ten, but another choice of orbitals often changes a share by 10 to 60% of itself, and typically moves a centre by 0.1 eV, or by 0.3 for an early metal's d and 0.7 for a metal's p."}, "notes": ["Our DFT code projects the states on free atoms' orbitals, made orthogonal by Löwdin's method, and our own script averages over energy, so counts and shares are approximate.", "A shell's centre is the mean energy of the middle 80% of its filled states, over all its element's atoms, and its marks are the means around their 10% and 90% points. Its count includes its share of the bonds, so a formally empty shell has one too.", "Energies are from the Fermi level, and states are counted down to −12 eV. A shell may have gaps between its marks, so its centre is a mean and needn't be a level. Weight in a distant band can pull a mark far out, and the centre too.", "Densities of states are of both spins, and are converged to about 5%, except beside narrow peaks and in dips. Those at the Fermi level are averaged over about 0.1 eV, so beside a steep edge they take in its tail.", "The rest of the states lies in shells that aren't named, such as most elements' outer s, or in no orbital, as between the atoms. Most metals' empty p shells aren't projected on, so their neighbours' counts and shares take in part of that weight.", "The empty d shell of Sr is projected on for the shares, and not for the counts.", "The d shell of Sr is wide enough to take in part of the neighbours' states, so its weight at the Fermi level can be too high.", "The remaining notes are on the crystal's structure and ground state.", "r²SCAN can give a metal moments that are too large, or that the real one lacks, and can choose the wrong order."], "caution": "The crystal's structure or ground state is in some doubt; see the notes after the results.", "values": {"filled_shells": {"Rh 4d": {"electrons_per_atom": 8.4, "centre_eV": -2.21, "lower_mark_eV": -4.3, "upper_mark_eV": -0.5}, "Cu 3d": {"electrons_per_atom": 9.7, "centre_eV": -2.81, "lower_mark_eV": -3.9, "upper_mark_eV": -1.4}}, "states_at_the_fermi_level_per_eV_per_atom": 0.58, "mean_states_per_eV_per_atom_in_ranges_from_the_fermi_level": {"−1.5 to 0 eV": 1.42, "−0.3 to 0 eV": 0.88, "0 to 0.3 eV": 0.6, "0 to 1.5 eV": 0.51}, "shares_at_the_fermi_level_percent": {"Rh 4d": 73, "Cu 3d": 10, "Sr 4d": 4, "the rest": 13}, "states_at_the_fermi_level_per_eV_per_atom_of_its_element": {"Sr 4d": 0.13, "Rh 4d": 0.85, "Cu 3d": 0.17}}, "structure": {"cell": {"a": 5.31, "c": 4.093}, "sites": [["Sr", "1a", 0, 0, 0], ["Rh", "3g", 0.5, 0, 0.5], ["Cu", "2c", "1/3", "2/3", 0]], "relaxed_in": "r²SCAN", "starting_structure": "a calculated one from the Alexandria database"}, "ground_state": {"method": "r²SCAN", "program": "our DFT code", "energy_above_hull_meV_per_atom": 31, "magnetic_order": "antiferromagnetic"}, "notes_on_the_results": {"notes": ["Within 1.5 eV of the Fermi level the density of states, per eV and atom and averaged over about 0.1 eV, is highest (1.82) at −1.40 eV. Within 1.5 eV of the Fermi level it is lowest (0.32) at +0.95 eV.", "The remaining notes are on the crystal's structure and ground state.", "The ground state leaves out spin–orbit coupling, which is strong on Rh, and can change or remove the moments, and with them the order and any gap."]}, "run_times": {"this_property": ["Our DFT code, r²SCAN single point with density of states, 2 runs (12 atoms, 320 k-points, 1,568-point k-mesh for the density of states, spin-polarised): 29 to 32 s each on 16 vCPUs (AMD EPYC).", "Of these, the runs added for the analysis of the shells (methods run: r²SCAN) used 7.7 vCPU-minutes.", "Of these, the runs added for the analysis of the Fermi level (methods run: r²SCAN) used 8.5 vCPU-minutes.", "A calculation may also rest on runs that weren't added for it."]}}